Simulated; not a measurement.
{"formula": "K3ReO2(CN)4", "space_group": "P-1", "property": "large polarons", "method": {"name": "r²SCAN, by Fröhlich's model and Feynman's solution of it, from the band masses, the Born charges and the vibrations at Γ", "program": "dft", "known_error": "In our tests on six simple semiconductors and halides, the electrons' coupling lay within 20% of the value that follows from measurements in five (listed by Devreese, arXiv:cond-mat/0004497) and was half of it in CuCl (whose measured phonon we took from memory), and holes, edges of d or f bands and compounds of Pb, Bi or Po weren't tested."}, "notes": ["Spin–orbit coupling is left out. Where an edge is made of the levels of Re, other than s levels, it can change that carrier's mass severalfold, and the other values change with the mass.", "Masses are in electron masses, at the polar phonons' energy from each band edge, and α is the Fröhlich coupling. The model leaves out short-range forces, which can trap a carrier whatever its α.", "Here k is in the reciprocal vectors of the cell that is given.", "The remaining notes are on the crystal's structure and ground state.", "The gap in r²SCAN is typically 20 to 30% too narrow, by our tests."], "caution": "Some of these results are doubtful; see the notes after them.", "structure": {"cell": {"a": 6.315, "b": 6.968, "c": 7.45, "alpha": 107.87, "beta": 110.14, "gamma": 104.72}, "sites": [["K", "1a", 0, 0, 0], ["K", "2i", 0.4588, 0.6648, 0.3032], ["Re", "1g", 0, 0.5, 0.5], ["C", "2i", 0.1007, 0.4022, 0.7487], ["C", "2i", 0.3259, 0.7935, 0.6712], ["O", "2i", 0.1608, 0.3643, 0.3897], ["N", "2i", 0.1549, 0.3421, 0.8808], ["N", "2i", 0.4914, 0.0521, 0.2532]], "relaxed_in": "r²SCAN", "starting_structure": "a measured one from the Crystallography Open Database"}, "values": {"electron_frohlich_coupling": null, "electron_polaron_binding_meV": null, "electron_polaron_mass_m_e": null, "hole_frohlich_coupling": 19.3, "hole_polaron_binding_meV": null, "hole_polaron_mass_m_e": null, "mean_longitudinal_polar_phonon_meV": 28}, "ground_state": {"method": "r²SCAN", "program": "dft", "energy_above_hull_meV_per_atom": 126, "magnetic_order": "none"}, "notes_on_the_results": {"notes": ["ε∞ is 2.50 and ε₀ is 5.07, and 1/ε∞ − 1/ε₀, as a mean over directions, is 0.202. The longitudinal polar modes that screen most lie between 16 and 64 meV. One mean stands for them only roughly.", "Electrons, at the zone-boundary point k = (0.5, 0, 0): the conductivity mass is 5.6, and α uses ⟨√m⟩² = 6.1. Summed over the polar modes, α is 11.52, and with a mean phonon of 28 meV the length √(ħ/2mω) is 4.8 Å. The polaron is bound by 467 meV, and its mass is 2000. By direction and band, the masses run from about 3.3 to 12 or more, so one mass stands for them only roughly. The polaron's binding and mass are unsure, since so strongly coupled a carrier may well trap itself and hop, which a large polaron's model doesn't describe. None of these numbers for the electrons counts as a value, since in r²SCAN another valley at the zone-boundary point k = (0, 0.5, −0.5), or a flat stretch of the band, lies within 0.05 eV of their edge, and the model leaves that out.", "Holes, at the zone-boundary point k = (0.5, 0, 0): the conductivity mass is 12, and α uses ⟨√m⟩² = 16. Summed over the polar modes, α is 19.27, and with a mean phonon of 28 meV the length √(ħ/2mω) is 2.9 Å. The polaron is bound by 1170 meV, and its mass is 56000. With the band's anisotropy, the coupling is taken to add to the polaron's mass as α = 22.41 would in a round band. By direction and band, the masses run from about 7.4 to 62 or more, so one mass stands for them only roughly. The polaron's binding and mass count as no value, since so strongly coupled a carrier may well trap itself and hop, which a large polaron's model doesn't describe.", "The remaining notes are on the crystal's structure and ground state.", "Learned potentials relaxed some other structures of this formula and put them higher, and DFT didn't calculate them, so one may still be lower."]}, "run_times": {"this_property": ["r²SCAN DFPT Γ-point phonons, permittivity and Born charges with their ground state (14 atoms, 72 k-points, further k-points of its own for the field's response): 62 s on 16 vCPUs (Intel Xeon).", "r²SCAN single point with band energies (14 atoms, 36 k-points, bands at 189 k-points): 13 s on 16 vCPUs (Intel Xeon).", "r²SCAN single point with band energies, 3 runs (14 atoms, 36 k-points, bands at 22 k-points): 21 to 23 s each on 4 vCPUs (Intel Xeon), summing to 66 s.", "Together these used 24 vCPU-minutes."]}}